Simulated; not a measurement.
{"formula": "Zr4FeRh", "space_group": "I422", "property": "orbital make-up of the electronic states", "method": {"name": "r²SCAN, with Löwdin's projections of the states", "program": "our DFT code", "known_error": "In our tests on 61 crystals, our DFT code and VASP agreed within 0.05 eV on a centre and 1 point on a share nine times in ten, but another choice of orbitals often changes a share by 10 to 60% of itself, and typically moves a centre by 0.1 eV, or by 0.3 for an early metal's d and 0.7 for a metal's p."}, "notes": ["Our DFT code projects the states on free atoms' orbitals, made orthogonal by Löwdin's method, and our own script averages over energy, so counts and shares are approximate.", "A shell's centre is the mean energy of the middle 80% of its filled states, over all its element's atoms, and its marks are the means around their 10% and 90% points. Its count includes its share of the bonds, so a formally empty shell has one too.", "Energies are from the Fermi level, and states are counted down to −12 eV, or −17 for Zr 4d. A shell may have gaps between its marks, so its centre is a mean and needn't be a level. Weight in a distant band can pull a mark far out, and the centre too.", "Densities of states are of both spins, and are converged to about 5%, except beside narrow peaks and in dips. Those at the Fermi level are averaged over about 0.1 eV, so beside a steep edge they take in its tail.", "The rest of the states lies in shells that aren't named, such as most elements' outer s, or in no orbital, as between the atoms. Most metals' empty p shells aren't projected on, so their neighbours' counts and shares take in part of that weight.", "The remaining notes are on the crystal's structure and ground state.", "r²SCAN puts the magnetic metals Cr, Fe and Co too low in energy beside many of their compounds, so one that has been made can seem unstable, most of all where that element is among its competing phases.", "r²SCAN can give a metal moments that are too large, or that the real one lacks, and can choose the wrong order."], "caution": "The crystal's structure or ground state is in some doubt; see the notes after the results.", "values": {"filled_shells": {"Zr 4d": {"electrons_per_atom": 3.1, "centre_eV": -1.57, "lower_mark_eV": -3.7, "upper_mark_eV": -0.3}, "Fe 3d": {"electrons_per_atom": 6.7, "centre_eV": -2.64, "lower_mark_eV": -4.0, "upper_mark_eV": -0.8}, "Rh 4d": {"electrons_per_atom": 8.3, "centre_eV": -3.19, "lower_mark_eV": -4.1, "upper_mark_eV": -1.6}}, "states_at_the_fermi_level_per_eV_per_atom": 0.98, "mean_states_per_eV_per_atom_in_ranges_from_the_fermi_level": {"−1.5 to 0 eV": 1.18, "−0.3 to 0 eV": 1.08, "0 to 0.3 eV": 1.09, "0 to 1.5 eV": 1.08}, "shares_at_the_fermi_level_percent": {"Zr 4d": 68, "Fe 3d": 10, "Rh 4d": 4, "the rest": 17}, "states_at_the_fermi_level_per_eV_per_atom_of_its_element": {"Zr 4d": 1.0, "Fe 3d": 0.61, "Rh 4d": 0.26}}, "structure": {"cell": {"a": 6.618, "c": 5.348}, "sites": [["Zr", "8j", 0.1628, 0.6628, 0.25], ["Fe", "2a", 0, 0, 0], ["Rh", "2b", 0, 0, 0.5]], "relaxed_in": "r²SCAN", "starting_structure": "a calculated one, made by putting other elements into a structure from the Materials Project or the Crystallography Open Database and relaxing it with the learned potential PET-OMat"}, "ground_state": {"method": "r²SCAN", "program": "our DFT code", "energy_above_hull_meV_per_atom": 62, "magnetic_order": "ferromagnetic"}, "notes_on_the_results": {"notes": ["Within 1.5 eV of the Fermi level the density of states, per eV and atom and averaged over about 0.1 eV, is highest (1.50) at −0.50 eV. Within 1.5 eV of the Fermi level it is lowest (0.79) at the upper end of that range.", "The remaining notes are on the crystal's structure and ground state.", "Another structure of this formula, one from Alexandria in space group P4/mcc, lies 9 meV per atom below the crystal."]}, "run_times": {"this_property": ["Our DFT code, r²SCAN single point with density of states (6 atoms, 9×9×9 k-mesh, 16×16×16 k-mesh for the density of states, spin-polarised): 64 s on 16 vCPUs (AMD EPYC)."]}}